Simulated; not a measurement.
{"formula": "Y2Ga3Ge2", "space_group": "C2/m", "property": "relaxed structure and formation energy", "method": {"name": "r²SCAN", "program": "dft", "known_error": "On alloys and other crystals with few anions or none in our tests, it missed measured formation enthalpies by 0.05 eV per atom and volumes by 1.5% on average. Its competing phases and elements may have used any of our builds. Put on one zero, their energies agreed within 0.13 meV per atom in nine of ten, but about one magnetic run in fifty ended in another state."}, "notes": ["A learned potential took the relaxation's first steps, and DFT finished it. No distortion of lower symmetry was looked for, except any that an order of spins or orbitals brings, so the crystal may be unstable against one.", "The hull is built from a list of measured and predicted phases of these elements, in the same method. Most of those were relaxed by a learned potential and then loosely by DFT, which in a few left the potential's cell as it was.", "In our tests the cohesive energies of 22 transition metals missed by 0.4 eV per atom on average, and a compound carries its elements' errors in proportion.", "The states at the Fermi level are averaged over about 0.1 eV.", "A label such as Ga1 counts that element's sites, in the structure's order.", "The formation energy is relative to hcp Y (ferromagnetic in r²SCAN, unlike the real metal; the moments lower that metal by about 40 meV per Y atom), α-Ga and diamond Ge.", "Our list of phases has no other structure of this formula, so none was compared."], "structure": {"cell": {"a": 10.368, "b": 4.064, "c": 6.768, "beta": 100.98}, "sites": [["Y", "4i", 0.3848, 0, 0.693], ["Ga", "2a", 0, 0, 0], ["Ga", "4i", 0.3013, 0, 0.1296], ["Ge", "4i", 0.1001, 0, 0.6327]], "relaxed_in": "r²SCAN", "before_relaxation": {"source": "a calculated one from the Alexandria database", "space_group": "C2/m", "cell": {"a": 10.409, "b": 4.089, "c": 6.835, "beta": 100.63}, "sites": [["Y", "4i", 0.3857, 0, 0.6927], ["Ga", "2a", 0, 0, 0], ["Ga", "4i", 0.3006, 0, 0.1305], ["Ge", "4i", 0.1011, 0, 0.6317]]}}, "values": {"formation_energy_eV_per_atom": -0.585, "energy_above_hull_meV_per_atom": 65, "cohesive_energy_eV_per_atom": 4.09, "band_gap_eV": 0.0, "states_at_fermi_level_per_eV_per_atom": 0.28, "unenhanced_sommerfeld_coefficient_mJ_per_K2_per_mol_of_atoms": 0.65, "density_g_per_cm3": 6.31, "volume_Å3_per_atom": 19.99, "magnetic_order": "none", "dimensions_of_bonding": 3, "is_polar": false, "nearest_neighbours_Å": {"Ge–Ge": 2.47, "Ga–Ge": 2.67, "Y–Ge": 2.9}, "neighbours": {"Y": "5 Ge (1 at 2.90, 2 at 3.02 and 2 at 3.10 Å) and 6 Ga at 2.99 to 3.25 Å", "Ga1": "2 Ge at 2.87 Å, 4 Y at 2.99 Å and 6 Ga (2 at 3.08 and 4 at 3.14 Å)", "Ga2": "2 Ge at 2.67 Å, 5 Ga (2 at 2.76, 1 at 3.08 and 2 at 3.14 Å) and 4 Y (2 at 3.19, 1 at 3.23 and 1 at 3.25 Å)", "Ge": "1 Ge at 2.47 Å, 3 Ga (2 at 2.67 and 1 at 2.87 Å) and 5 Y (1 at 2.90, 2 at 3.02 and 2 at 3.10 Å)"}, "shortest_distances_of_other_pairs_Å": {"Y–Y": 3.86}, "lowest_mixture_of_other_formulas": [{"formula": "Y2Ga3Ge", "space_group": "Pmm2", "share_of_atoms": 0.857, "formation_energy_eV_per_atom": -0.758, "structure_is_from": "Alexandria"}, {"formula": "Ge", "share_of_atoms": 0.143}], "energy_above_that_mixture_meV_per_atom": 65}, "notes_on_the_results": {"notes": ["The relaxed crystal is itself among the listed phases, one from Alexandria.", "No moments survive from a start with parallel spins."]}, "run_times": {"relaxation_and_ground_state": ["The learned potential PET-MAD, first guess at the structure, which DFT may not use (7 atoms): 16 s on 4 vCPUs (AMD EPYC).", "r²SCAN single point, 4 runs (7 atoms): from 11 s (72 k-points, spin-polarised) to 22 s (576 k-points) on 4 vCPUs (AMD EPYC), summing to 65 s.", "r²SCAN relaxation, 2 runs (7 atoms): 9 s (288 k-points, 6 steps) and 12 s (576 k-points, 5 steps) on 16 vCPUs (AMD EPYC).", "r²SCAN single point with band energies (7 atoms, 360 k-points, bands at 432 k-points): 12 s on 16 vCPUs (AMD EPYC).", "Together these used 14 vCPU-minutes."]}}